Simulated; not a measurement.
{"formula": "Cu13Ge3MoS16", "space_group": "P-43n", "property": "surface energy and work function", "of": {"face": "(1 1 1)", "terminations": ["10 S (out of 16 S), with Cu10Ge3 (out of Cu13Ge3) at 0.75 Å and Mo at 2.28 Å beneath it as cut", "3 Cu (out of Cu13Ge3), with 6 S (out of 16 S) at 0.82 Å and Mo at 1.57 Å beneath it as cut"]}, "method": {"name": "r²SCAN on a slab", "program": "dft", "known_error": "In our r²SCAN tests, work functions were 0.2 eV too low on average and up to 0.7 (37 faces of 16 crystals), and five elements' mean surface energies within 21% of measurement; compounds' are untested."}, "notes": ["The surface stress is rough: in our test on one face of a metal, it went from 0.8 to 1.9 N/m with the mesh and the thickness.", "The cut isn't flat, but goes round some atoms.", "The cut breaks 8.3 Cu–S (2.28 to 2.35 Å) and 3.1 Ge–S (2.25 Å) bonds per nm², for the two new faces together.", "The slab's two sides differ, so its energy and stress are their means, and any pair of numbers is in the order of the terminations.", "The slab is bare and stoichiometric. A learned potential (PET-OMat) chose its cut and starting positions, from which r²SCAN relaxed it, with its middle held. A reconstruction may have been missed, and no other thickness was tried."], "values": {"mean_surface_energy_J_per_m2": 0.75, "work_function_eV": [5.7, 5.5], "mean_tensile_surface_stress_averaged_over_directions_N_per_m": -0.1, "outer_atoms_move_out_from_slab_middle_A": [{"S": 0.06}, {"Cu": -0.62}]}, "structure": {"cell": {"a": 10.549}, "sites": [["Cu", "6c", 0.25, 0.5, 0], ["Cu", "8e", 0.2472, 0.2472, 0.2472], ["Cu", "12f", 0.2581, 0, 0], ["Ge", "6d", 0.25, 0, 0.5], ["Mo", "2a", 0, 0, 0], ["S", "8e", 0.3759, 0.3759, 0.3759], ["S", "24i", 0.1216, 0.3737, 0.6286]], "relaxed_in": "r²SCAN", "starting_structure": "a measured one from the Crystallography Open Database", "slab": {"atoms": 132, "thickness_A": 12.2, "surface_cell": {"a": 14.92, "b": 14.92, "gamma": 60.0}}}, "ground_state": {"method": "r²SCAN", "program": "dft", "energy_above_hull_meV_per_atom": 0, "magnetic_order": "none"}, "notes_on_the_results": {"notes": ["Another cut of this face gives 0.66 J/m², as the mean of its two sides.", "The remaining notes are on the crystal's structure and ground state.", "The ground state's Fermi level lies less than 0.1 eV below a gap of about 0.7 eV, with 2 holes between them for every 66 atoms."]}, "run_times": {"this_property": ["The learned potential PET-OMat, first guess at the structure, which DFT may not use (66 atoms): 9 s on 4 vCPUs (Intel Xeon).", "The learned potential PET-OMat, screening and relaxations of candidate slabs, 5 runs: from 10 s (at most 112 atoms) to 4.0 min (at most 165 atoms, 2 faces) on 16 vCPUs, summing to 10 min.", "r²SCAN relaxation in a fixed cell, 6 runs (cell with vacuum): from 5.6 min (132 atoms, 9 k-points, 5 steps) to 15 min (132 atoms, 12 k-points, 7 steps) on 16 vCPUs (Intel Xeon), summing to 54 min.", "r²SCAN single point, 9 runs: from 2.8 min (66 atoms, 36 k-points, cell with vacuum) to 14 min (66 atoms, 216 k-points) on 16 vCPUs (Intel Xeon), summing to 63 min.", "Together these used 34 vCPU-hours.", "These runs were for 6 cuts of its faces together."]}}